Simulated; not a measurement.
{"series": "Ions by the loss of Cl from NbF₄₋ₙClₙ, in the gas", "what_changes": "the number of F ligands that Cl replaces, n", "about": "These values are gathered from the members' own records, and the series may have further members that aren't given here. A pair of members is compared in the methods that have both. The methods disagree on it if two put it in opposite orders, each by more than any stated margin, and it's otherwise too close to tell if one is within that margin. Signs are counted likewise. A percentage is null where the mean size is within the margin. Agreement between methods doesn't show that they're right.", "quantities": [{"quantity": "the threshold at 0 K of dissociative attachment, with the electron on what is lost, in eV", "methods_and_checks": ["A threshold is the least energy that an electron has to bring for the parts at rest, with no barrier or resonance calculated, and a negative one means that the step gives out energy. Single points in PySCF, in a triple-zeta basis with diffuse functions (quadruple zeta for CCSD(T)), on ωB97X-D3(BJ) structures, with a shared spin–orbit shift and, unless the value is vertical, zero-point energy. A member may never have been made. Each ion has the lowest form that any start reached. Other isomers weren't searched for, and may lie lower. Thresholds of attachment aren't checked against measurements."], "members": [{"member": "e⁻ + NbF2Cl2 → NbF2Cl + Cl⁻", "ωB97M-V": 0.47, "PBE0-D3(BJ)": 0.57, "r²SCAN-D4": 0.66, "B2GP-PLYP-D3(BJ)": 0.6, "CCSD(T)": 0.53}, {"member": "e⁻ + NbFCl3 → NbFCl2 + Cl⁻", "ωB97M-V": 0.41, "PBE0-D3(BJ)": 0.53, "r²SCAN-D4": 0.62, "B2GP-PLYP-D3(BJ)": 0.58, "CCSD(T)": 0.49}, {"member": "e⁻ + NbCl4 → NbCl3 + Cl⁻", "ωB97M-V": 0.47, "PBE0-D3(BJ)": 0.6, "r²SCAN-D4": 0.68, "B2GP-PLYP-D3(BJ)": 0.68, "CCSD(T)": 0.57}], "agreement": {"margin": 0.05, "all methods": {"on_each_member's_sign": {"agree": 3, "disagree": 0}, "on_each_pair's_order": {"agree": 1, "disagree": 0, "too_close_to_tell": 2}}, "PBE0-D3(BJ) against ωB97M-V": {"on_each_member's_sign": {"agree": 3, "disagree": 0}, "on_each_pair's_order": {"agree": 1, "disagree": 0, "too_close_to_tell": 2}, "mean_difference": 0.117, "mean_absolute_difference_as_percent_of_the_mean_size": 25.9, "mean_absolute_difference_in_changes_between_members_as_percent_of_their_mean_size": null}, "r²SCAN-D4 against ωB97M-V": {"on_each_member's_sign": {"agree": 3, "disagree": 0}, "on_each_pair's_order": {"agree": 1, "disagree": 0, "too_close_to_tell": 2}, "mean_difference": 0.203, "mean_absolute_difference_as_percent_of_the_mean_size": 45.2, "mean_absolute_difference_in_changes_between_members_as_percent_of_their_mean_size": null}, "B2GP-PLYP-D3(BJ) against ωB97M-V": {"on_each_member's_sign": {"agree": 3, "disagree": 0}, "on_each_pair's_order": {"agree": 1, "disagree": 0, "too_close_to_tell": 2}, "mean_difference": 0.17, "mean_absolute_difference_as_percent_of_the_mean_size": 37.8, "mean_absolute_difference_in_changes_between_members_as_percent_of_their_mean_size": null}, "CCSD(T) against ωB97M-V": {"on_each_member's_sign": {"agree": 3, "disagree": 0}, "on_each_pair's_order": {"agree": 1, "disagree": 0, "too_close_to_tell": 2}, "mean_difference": 0.08, "mean_absolute_difference_as_percent_of_the_mean_size": 17.8, "mean_absolute_difference_in_changes_between_members_as_percent_of_their_mean_size": null}}}, {"quantity": "the threshold at 0 K of dissociative ionisation, in eV", "methods_and_checks": ["A threshold is the least energy that an electron has to bring for the parts at rest, with no barrier or resonance calculated, and a negative one means that the step gives out energy. Single points in PySCF, in a triple-zeta basis with diffuse functions (quadruple zeta for CCSD(T)), on ωB97X-D3(BJ) structures, with a shared spin–orbit shift and, unless the value is vertical, zero-point energy. A member may never have been made. Each ion has the lowest form that any start reached. Other isomers weren't searched for, and may lie lower. The check that follows covers only the members that are marked as within it. On 16 measured thresholds of dissociative ionisation (of halomethanes, three hydrides and three carbonyls), ωB97M-V is off by a mean of 0.25 eV (2.1%), which passes the limit of 3% that was set beforehand, as do its trends."], "members": [{"member": "e⁻ + NbF2Cl2 → NbF2Cl⁺ + Cl + 2 e⁻", "ωB97M-V": 12.44, "PBE0-D3(BJ)": 12.43, "r²SCAN-D4": 12.41, "B2GP-PLYP-D3(BJ)": 12.4, "CCSD(T)": 12.39}, {"member": "e⁻ + NbFCl3 → NbFCl2⁺ + Cl + 2 e⁻", "ωB97M-V": 12.27, "PBE0-D3(BJ)": 12.26, "r²SCAN-D4": 12.23, "B2GP-PLYP-D3(BJ)": 12.22, "CCSD(T)": 12.2}, {"member": "e⁻ + NbCl4 → NbCl3⁺ + Cl + 2 e⁻", "ωB97M-V": 12.16, "PBE0-D3(BJ)": 12.13, "r²SCAN-D4": 12.11, "B2GP-PLYP-D3(BJ)": 12.09, "CCSD(T)": 12.08}], "agreement": {"margin": 0.05, "all methods": {"on_each_member's_sign": {"agree": 3, "disagree": 0}, "on_each_pair's_order": {"agree": 3, "disagree": 0}}, "PBE0-D3(BJ) against ωB97M-V": {"on_each_member's_sign": {"agree": 3, "disagree": 0}, "on_each_pair's_order": {"agree": 3, "disagree": 0}, "mean_difference": -0.0167, "mean_absolute_difference_as_percent_of_the_mean_size": 0.1, "mean_absolute_difference_in_changes_between_members_as_percent_of_their_mean_size": 7.1}, "r²SCAN-D4 against ωB97M-V": {"on_each_member's_sign": {"agree": 3, "disagree": 0}, "on_each_pair's_order": {"agree": 3, "disagree": 0}, "mean_difference": -0.04, "mean_absolute_difference_as_percent_of_the_mean_size": 0.3, "mean_absolute_difference_in_changes_between_members_as_percent_of_their_mean_size": 7.1}, "B2GP-PLYP-D3(BJ) against ωB97M-V": {"on_each_member's_sign": {"agree": 3, "disagree": 0}, "on_each_pair's_order": {"agree": 3, "disagree": 0}, "mean_difference": -0.0533, "mean_absolute_difference_as_percent_of_the_mean_size": 0.4, "mean_absolute_difference_in_changes_between_members_as_percent_of_their_mean_size": 10.7}, "CCSD(T) against ωB97M-V": {"on_each_member's_sign": {"agree": 3, "disagree": 0}, "on_each_pair's_order": {"agree": 3, "disagree": 0}, "mean_difference": -0.0667, "mean_absolute_difference_as_percent_of_the_mean_size": 0.5, "mean_absolute_difference_in_changes_between_members_as_percent_of_their_mean_size": 10.7}}}, {"quantity": "the threshold at 0 K of dissociative attachment, with the electron on what remains, in eV", "methods_and_checks": ["A threshold is the least energy that an electron has to bring for the parts at rest, with no barrier or resonance calculated, and a negative one means that the step gives out energy. Single points in PySCF, in a triple-zeta basis with diffuse functions (quadruple zeta for CCSD(T)), on ωB97X-D3(BJ) structures, with a shared spin–orbit shift and, unless the value is vertical, zero-point energy. A member may never have been made. Each ion has the lowest form that any start reached. Other isomers weren't searched for, and may lie lower. Thresholds of attachment aren't checked against measurements."], "members": [{"member": "e⁻ + NbF2Cl2 → NbF2Cl⁻ + Cl", "note": "The doublet of NbF2Cl⁻ lies too close to its quartet to be sure of its spin.", "ωB97M-V": 2.76, "PBE0-D3(BJ)": 2.77, "r²SCAN-D4": 2.96, "B2GP-PLYP-D3(BJ)": 2.85, "CCSD(T)": 2.76}, {"member": "e⁻ + NbFCl3 → NbFCl2⁻ + Cl", "ωB97M-V": 2.27, "PBE0-D3(BJ)": 2.34, "r²SCAN-D4": 2.54, "B2GP-PLYP-D3(BJ)": 2.43, "CCSD(T)": 2.31}, {"member": "e⁻ + NbCl4 → NbCl3⁻ + Cl", "ωB97M-V": 1.89, "PBE0-D3(BJ)": 2.01, "r²SCAN-D4": 2.23, "B2GP-PLYP-D3(BJ)": 2.13, "CCSD(T)": 1.98}], "agreement": {"margin": 0.05, "all methods": {"on_each_member's_sign": {"agree": 3, "disagree": 0}, "on_each_pair's_order": {"agree": 3, "disagree": 0}}, "PBE0-D3(BJ) against ωB97M-V": {"on_each_member's_sign": {"agree": 3, "disagree": 0}, "on_each_pair's_order": {"agree": 3, "disagree": 0}, "mean_difference": 0.0667, "mean_absolute_difference_as_percent_of_the_mean_size": 2.9, "mean_absolute_difference_in_changes_between_members_as_percent_of_their_mean_size": 12.6}, "r²SCAN-D4 against ωB97M-V": {"on_each_member's_sign": {"agree": 3, "disagree": 0}, "on_each_pair's_order": {"agree": 3, "disagree": 0}, "mean_difference": 0.27, "mean_absolute_difference_as_percent_of_the_mean_size": 11.7, "mean_absolute_difference_in_changes_between_members_as_percent_of_their_mean_size": 16.1}, "B2GP-PLYP-D3(BJ) against ωB97M-V": {"on_each_member's_sign": {"agree": 3, "disagree": 0}, "on_each_pair's_order": {"agree": 3, "disagree": 0}, "mean_difference": 0.163, "mean_absolute_difference_as_percent_of_the_mean_size": 7.1, "mean_absolute_difference_in_changes_between_members_as_percent_of_their_mean_size": 17.2}, "CCSD(T) against ωB97M-V": {"on_each_member's_sign": {"agree": 3, "disagree": 0}, "on_each_pair's_order": {"agree": 3, "disagree": 0}, "mean_difference": 0.0433, "mean_absolute_difference_as_percent_of_the_mean_size": 1.9, "mean_absolute_difference_in_changes_between_members_as_percent_of_their_mean_size": 10.3}}}]}